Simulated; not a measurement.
{"formula": "BiAuO3", "space_group": "Pbcm", "property": "barrier to an ion's migration", "of": {"ion": "Bi", "charge": 3, "mechanism": "vacancy", "path": "the easiest that leads in all three directions"}, "method": {"name": "r²SCAN in a supercell, on paths from nudged elastic bands in the learned potential PET-MAD", "program": "The DFT code, with UPET 0.3.1 and ASE 3.30 for the paths", "known_error": ""}, "notes": ["The barrier is the least energy, above the lowest form of one isolated vacancy, at which the hops that were found join into one network in three directions. The energy to make the vacancy, its binding to other defects, and zero-point motion are left out.", "The supercell has 80 atoms and repeats every 9.9 Å, with the crystal's lattice held. The vacancy is made by removing Bi³⁺, against a uniform background charge, so no polaron goes with it. A real vacancy may take a lower charge than that.", "The potential's own figures and the size corrections come from structures that the learned potential PET-MAD relaxed and DFT didn't. The potential was trained on r²SCAN, and has no notion of charge.", "Each energy has its own size correction, for the strain between the defect and its periodic copies, which the potential finds in a cell of 320 atoms. By a sum over point charges, the charge's interaction with its copies makes the barrier too high by about 1.3 eV divided by the static permittivity, which wasn't calculated.", "The search follows a limited number of forms and hops, and can miss a lower path.", "Fixed settings of the search for hops, unless a run says otherwise: BFGS relaxes the defect's forms to 0.015 eV/Å or for 150 steps, whichever comes first. Each hop is first relaxed halfway along, in up to 5 of the roomiest ways past the atoms in between. Only hops that may bear on a barrier, and a few more, get a band, by one of those ways. Another way gets one only if its middle lies below that band's top, so a lower way can be missed. A band starts with 5 to 9 images between its ends, and has springs of 1 eV/Å² and the improved tangent. FIRE moves it to 0.3 eV/Å or for 25 steps, and then, with its top image climbing and looser limits for the others, to 0.04 eV/Å or for 80 steps. A band that passes a resting place is split there. A top image that hasn't settled is then moved on its own, by BFGS. A hop is given up if its ends relax to other places, if over 0.12 eV/Å is left on its top image, or if an atom jumps over 2.2 Å between images. In a larger cell BFGS relaxes each form and saddle to 0.01 eV/Å or for 110 steps, with a saddle kept from moving along its unstable mode, or along its band if none is found. It counts as lost there if its fastest atom's distance to one of its 4 nearest neighbours changes by over 0.3 Å. Any band still running 120 minutes into the search is stopped, and so is any relaxation at 180 minutes.", "Fixed settings of the denser bands in PET-MAD: up to 12 hops that still have no saddle, and may decide the easiest path or the barrier that was asked for, get such bands from two starts, and keep the lower. Those have 7 to 35 images between their ends, whatever number the run has set, and springs of 5 eV/Å². FIRE moves them whole for up to 250 steps, and only then do their top images climb, by BFGS. They are given up 220 minutes into the search, and in this potential the search's other two limits on time are 180 minutes longer than usual.", "Fixed settings of DFT's correction of a hop: it takes up to 10 quasi-Newton steps, which start from the potential's force constants and move no atom over 0.2 Å. They end once the next is predicted to change the energy by under 0.02 eV, or 0.06 after the last that is allowed, and that change is added. A saddle whose first forces reach 0.15 eV/Å (rms) is also tested by a step off it, if any step is left.", "The values leave out spin–orbit coupling."], "caution": "Some of these results are doubtful; see the notes after them.", "values": {"barrier_in_all_three_directions_eV": 3.78, "hops_calculated_in_DFT": [{"between": "two Bi sites", "length_Å": 5.33, "direction": "in the bc plane", "saddle_above_the_lowest_form_eV": 3.78}], "neighbours_of_the_moving_ion": {"at_the_limiting_saddle": "2 O at 2.13 Å, 2 more O at 2.69 to 2.75 Å and 4 Au at 2.89 to 3.17 Å", "nearest_other_atom_there": "O at 2.93 Å", "nearest_O_when_it_is_on_its_lattice_site": "4 at 2.29 to 2.37 Å"}, "size_correction_in_the_barrier_eV": -0.06, "by_the_learned_potential_alone": {"barrier_in_all_three_directions_eV": 3.71, "energies_along_the_limiting_hop_without_size_correction_eV": [0.0, 0.41, 1.65, 2.98, 2.84, 3.26, 3.77, 2.5, 1.41, 0.36, 0.01], "limiting_hop_bows_by_Å": 0.9}}, "structure": {"cell": {"a": 4.057, "b": 13.06, "c": 5.599}, "sites": [["Bi", "4d", 0.2044, 0.0765, 0.25], ["Au", "4d", 0.4119, 0.8293, 0.25], ["O", "4c", 0.3461, 0.25, 0], ["O", "8e", 0.2299, 0.5732, 0.5109]], "relaxed_in": "r²SCAN", "starting_structure": "a guess, made by putting other elements into another crystal's structure, and relaxing or resizing it with learned potentials"}, "ground_state": {"method": "r²SCAN", "program": "dft", "energy_above_hull_meV_per_atom": 5, "magnetic_order": "none"}, "notes_on_the_results": {"notes": ["The path also needs 2 other kinds of hop, with lower saddles, which this calculation left to the potential.", "In the potential, and before any correction for the cell's size, the limiting hop has a resting place on the way, 0.93 eV below the saddle.", "On the potential's vacancy and saddle, r²SCAN found forces of 0.15 eV/Å (rms). Relaxing them in r²SCAN moved atoms by up to 0.07 Å. That took 1 step for the vacancy and 1 step for the saddle.", "Of 5 candidate hops, the potential has a finished band for each. With no correction for the cell's size, it has the limiting hop's top at 3.77 eV. The lowest hops that this calculation left to the potential are one of 3.82 Å, with its top at 2.26 eV; one of 4.06 Å along a, at 2.34 eV; one of 4.19 Å, at 2.76 eV.", "The easiest path, which crosses the crystal along c, takes 2.28 eV, by a calculation that rests partly on structures which only the potential relaxed.", "The potential's own barrier is rough, as any over 3 eV is, since a potential learns few cells that are so squeezed.", "In the supercell the potential has 2.34 eV for the saddle that limits its own easiest path, and on the same structures, with no atom moved, a second potential, PET-OMat, has 2.46 eV.", "The remaining notes are on the crystal's structure and ground state.", "In our tests on compounds of Rh, Ir, Pd, Pt or Au with oxygen or a halogen, so narrow a gap in r²SCAN was typically 45 to 65% narrower than HSE06's, which may itself be too wide."]}, "run_times": {"this_property": ["The learned potential PET-MAD, relaxations and nudged elastic bands for a vacancy's hops, then single points of the smaller cell in PET-OMat (79 atoms, at least 5 paths, minima and saddles relaxed again with 319 atoms): 71 min on 16 vCPUs (AMD EPYC).", "The learned potential PET-MAD, finite-difference Hessian to precondition DFT's steps, 2 runs (79 atoms): 74 to 75 s each on 4 vCPUs (AMD EPYC).", "r²SCAN single point, 5 runs (79 atoms, 1 k-point, charged cell): 22 to 27 s each on 4 vCPUs (AMD EPYC), summing to 2.1 min.", "Together these used 19 vCPU-hours."]}}